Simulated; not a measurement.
{"formula": "Ti5ZnGa3", "space_group": "P6_3/mcm", "property": "plasma frequency and Fermi velocity", "method": {"name": "r²SCAN", "program": "The DFT code and BoltzTraP2 26.3.1", "known_error": "In our tests on 28 metals, its plasma frequencies missed the measured ones by 13% in the median and were mostly too high, most of all in the magnets Fe and FeSn, at 1.7 and 2.6 times the measured."}, "notes": ["BoltzTraP2 interpolated the bands from 1098 irreducible k-points. The sums over the Fermi surface are at 300 K, without spin–orbit coupling. The plasma frequency is Drude's, unscreened. All electrons are taken to have one mean free path λ, which isn't calculated. Correlations that make electrons heavier are left out.", "These are the figures of the magnetic order that is given, and can change much with that order.", "The remaining notes are on the crystal's structure and ground state.", "r²SCAN can give a metal moments that are too large, or that the real one lacks, and can choose the wrong order."], "values": {"plasma_frequency_eV": 1.98, "rms_fermi_velocity_1e5_m_per_s": 1.91, "resistivity_times_mean_free_path_1e-16_ohm_m2": 26.7, "lowest_plasma_frequency_eV": 1.35, "highest_plasma_frequency_eV": 2.84, "resistivity_times_mean_free_path_along_best_axis_1e-16_ohm_m2": 14.2, "resistivity_times_mean_free_path_along_worst_axis_1e-16_ohm_m2": 48.0}, "structure": {"cell": {"a": 7.795, "c": 5.397}, "sites": [["Ti", "4d", "1/3", "2/3", 0], ["Ti", "6g", 0.2986, 0, 0.25], ["Zn", "2b", 0, 0, 0], ["Ga", "6g", 0.6337, 0, 0.25]], "relaxed_in": "r²SCAN", "starting_structure": "a calculated one from the Alexandria database"}, "ground_state": {"method": "r²SCAN", "program": "dft", "energy_above_hull_meV_per_atom": 15, "magnetic_order": "antiferromagnetic"}, "notes_on_the_results": {"notes": ["The plasma frequency is 1.35 eV in the ab plane and 2.84 along c, with a root mean square of 1.98. On their own k-mesh, these sums have 0.65 states per eV and atom at the Fermi level.", "The resistivity times λ is 48.0 × 10⁻¹⁶ Ω m² in the ab plane and 14.2 along c, with a harmonic mean of 26.7."]}, "run_times": {"this_property": ["r²SCAN single point with band energies, 10 runs (18 atoms, 441 k-points, spin-polarised): from 37 s (bands at 35 k-points) to 2.5 min (bands at 320 k-points) on 16 vCPUs (AMD EPYC), summing to 18 min.", "BoltzTraP2, band interpolation and Boltzmann transport, 5 runs (18 atoms, 26 bands): from 4 s (35 irreducible k-points) to 30 s (1,098 irreducible k-points) on 4 vCPUs (AMD EPYC), summing to 55 s.", "Together these used 4.9 vCPU-hours."]}}